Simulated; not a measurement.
{"formula": "Ba2B6O9(OH)4", "space_group": "P2_1", "property": "effective masses", "method": {"name": "r²SCAN without spin–orbit coupling or phonons, as the bare bands' conductivity masses, averaged over each edge's carriers at 300 K", "program": "The DFT code and BoltzTraP2 26.3.1", "known_error": "We have no test on bands as narrow as its holes', whose masses depend strongly on the functional, and whose real carriers often hop as small polarons, while in our tests the electrons' masses of 12 semiconductors were 8% off HSE06's."}, "notes": ["A carrier's mass is the harmonic mean over directions.", "The distance to the next band is the least at one k-point, among the states within 0.1 eV of the edge.", "A density-of-states mass gives the effective density of states at 300 K, and can lie under the conductivity mass where a band isn't parabolic.", "Values are capped at 50 mₑ. A heavier mass is only rough, and the interpolation's noise can make it far too light.", "The remaining notes are on the crystal's structure and ground state.", "The gap in r²SCAN is typically 20 to 30% too narrow, by our tests."], "values": {"electron_mass_mₑ": 0.62, "electron_masses_by_direction_mₑ": {"at 17° from [10−1]": 0.6, "at 4° from [101]": 0.63, "along b": 0.64}, "electron_density_of_states_mass_mₑ": 0.61, "effective_density_of_conduction_states_at_300_K_per_cm3": 1.2e+19, "conduction_bottom_at": "Γ", "distance_to_the_next_conduction_band_eV": 0.47, "hole_mass_mₑ": 24, "hole_masses_by_direction_mₑ": {"along b": 16, "at 9° from c": 21, "at 9° from the normal to the bc plane": "over 50"}, "hole_density_of_states_mass_mₑ": 14, "effective_density_of_valence_states_at_300_K_per_cm3": 1.4e+21, "valence_top_at": "Γ", "distance_to_the_next_valence_band_eV": 0.0}, "structure": {"cell": {"a": 6.837, "b": 8.721, "c": 8.474, "beta": 100.68}, "sites": [["Ba", "2a", 0.1952, 0, 0.2822], ["Ba", "2a", 0.2458, 0.1397, 0.7638], ["H", "2a", 0.184, 0.8017, 0.6051], ["H", "2a", 0.3228, 0.5477, 0.7381], ["H", "2a", 0.3789, 0.8387, 0.0062], ["H", "2a", 0.4416, 0.2692, 0.2095], ["B", "2a", 0.0721, 0.3544, 0.0574], ["B", "2a", 0.0955, 0.3638, 0.3667], ["B", "2a", 0.1403, 0.6344, 0.0527], ["B", "2a", 0.355, 0.5699, 0.4089], ["B", "2a", 0.367, 0.463, 0.9636], ["B", "2a", 0.4577, 0.2935, 0.4526], ["O", "2a", 0.0083, 0.5158, 0.0344], ["O", "2a", 0.0375, 0.2944, 0.2075], ["O", "2a", 0.063, 0.7747, 0.0794], ["O", "2a", 0.0823, 0.8736, 0.5573], ["O", "2a", 0.162, 0.5273, 0.3614], ["O", "2a", 0.2507, 0.2705, 0.4657], ["O", "2a", 0.2669, 0.465, 0.7924], ["O", "2a", 0.2802, 0.337, 0.039], ["O", "2a", 0.3351, 0.6137, 0.0411], ["O", "2a", 0.4087, 0.7232, 0.4078], ["O", "2a", 0.4171, 0.9459, 0.0173], ["O", "2a", 0.4879, 0.721, 0.6908], ["O", "2a", 0.4973, 0.962, 0.5481]], "relaxed_in": "r²SCAN", "starting_structure": "a measured one from the Crystallography Open Database"}, "ground_state": {"method": "r²SCAN", "program": "dft", "energy_above_hull_meV_per_atom": 0, "magnetic_order": "none"}, "notes_on_the_results": {"notes": ["Holes, whose edge lies at Γ: 15.9 mₑ along b, 20.9 at 9° from c and 65 at 9° from the normal to the bc plane, with a harmonic mean of 23.8. Their density-of-states mass, with all bands and valleys, is 14.3 mₑ. At the edge's own wavevector, the next band lies 0.15 eV lower. Among the states within 0.1 eV of the edge, that vertical distance falls to zero."]}, "run_times": {"this_property": ["r²SCAN single point with band energies, 5 runs (50 atoms, 24 k-points): from 39 s (bands at 40 k-points) to 1.9 min (bands at 320 k-points) on 16 vCPUs (AMD EPYC), summing to 6.4 min.", "BoltzTraP2, band interpolation and Boltzmann transport (50 atoms, 4 bands, 251 irreducible k-points): 3 s on 4 vCPUs (AMD EPYC).", "Together these used 1.7 vCPU-hours."]}}